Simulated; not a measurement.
{"formula": "Ga2(SeO3)3", "space_group": "P6_3/m", "property": "relaxed structure and formation energy", "method": {"name": "r²SCAN", "program": "dft", "known_error": "On oxides and halides in our tests, it missed measured formation enthalpies by 0.07 eV per atom and volumes by 1% on average. Its competing phases and elements may have used one too. Put on one zero, their energies agreed within 0.13 meV per atom in nine of ten, but about one magnetic run in fifty ended in another state."}, "notes": ["A learned potential took the relaxation's first steps, and DFT finished it. No distortion of lower symmetry was looked for, except any that an order of spins or orbitals brings, so the crystal may be unstable against one.", "The hull is built from a list of measured and predicted phases of these elements, in the same method. Most of those were relaxed by a learned potential and then loosely by DFT, which in a few left the potential's cell as it was.", "A label such as O1 counts that element's sites, in the structure's order.", "The formation energy is relative to α-Ga, trigonal Se and O₂ molecules.", "Our list of phases has no other structure of this formula, so none was compared.", "The gap in r²SCAN is typically 20 to 30% too narrow, by our tests."], "values": {"formation_energy_eV_per_atom": -1.233, "energy_above_hull_meV_per_atom": 0, "cohesive_energy_eV_per_atom": 4.01, "band_gap_eV": 4.64, "gap_is_direct": false, "least_direct_gap_eV": 4.68, "density_g_per_cm3": 3.49, "volume_Å3_per_atom": 17.67, "magnetic_order": "none", "dimensions_of_bonding": 3, "is_polar": false, "nearest_neighbours_Å": {"Se–O": 1.71, "Ga–O": 1.93}, "neighbours": {"Ga": "6 O (3 at 1.93 and 3 at 2.06 Å) [GaO₆ octahedron, angles 77 to 96°]", "Se": "3 O (2 at 1.71 and 1 at 1.76 Å) [SeO₃ trigonal pyramid]", "O1": "1 Se at 1.76 Å and 2 Ga at 2.06 Å", "O2": "1 Se at 1.71 Å and 1 Ga at 1.93 Å (Se–O–Ga 120°)"}, "shortest_distances_of_other_pairs_Å": {"Ga–Ga": 2.85}, "lowest_mixture_of_other_formulas": [{"formula": "Ga2(Se2O5)(SeO3)2", "space_group": "P1", "share_of_atoms": 0.911, "formation_energy_eV_per_atom": -1.129, "structure_is_by_analogy": true}, {"formula": "Ga2O3", "space_group": "C2/m", "share_of_atoms": 0.089, "formation_energy_eV_per_atom": -2.087, "structure_is_from": "the Materials Project"}], "energy_above_that_mixture_meV_per_atom": -19}, "measured": ["Measured on Ga2(SeO3)3 (phase not stated): formation enthalpy -1823.7 kJ/mol (single crystal, 298.15 K, solution calorimetry)."], "structure": {"cell": {"a": 8.782, "c": 7.409}, "sites": [["Ga", "4f", "1/3", "2/3", 0.0577], ["Se", "6h", 0.513, 0.0477, 0.25], ["O", "6h", 0.1598, 0.6569, 0.25], ["O", "12i", 0.141, 0.4824, 0.576]], "relaxed_in": "r²SCAN", "before_relaxation": {"source": "a guess, made by putting other elements into another crystal's structure, and relaxing or resizing it with learned potentials", "space_group": "P6_3/m", "cell": {"a": 8.801, "c": 7.404}, "sites": [["Ga", "4f", "1/3", "2/3", 0.0568], ["Se", "6h", 0.5127, 0.0473, 0.25], ["O", "6h", 0.1601, 0.6567, 0.25], ["O", "12i", 0.1408, 0.4823, 0.576]]}}, "notes_on_the_results": {"notes": ["Through its 6 O, Ga shares a face with 1 Ga, and corners with 6 Se. Through its 3 O, Se shares corners with 4 Ga.", "The relaxed crystal is itself among the listed phases, one built by analogy with a form of Ga₂Te₃O₉.", "No moments survive from a start with parallel spins.", "The band gap is indirect, from a point near k = (0, 0, 0.36) to Γ. The least direct gap lies at Γ. Here k is in the reciprocal axes of the conventional cell."]}, "run_times": {"relaxation_and_ground_state": ["The learned potential PET-MAD, first guess at the structure, which DFT may not use (28 atoms): 14 s on 4 vCPUs (Intel Xeon).", "r²SCAN single point (28 atoms, 3×3×3 k-mesh, spin-polarised): 24 s on 4 vCPUs (AMD EPYC).", "r²SCAN single point (28 atoms, 5×5×5 k-mesh): 10 s on 16 vCPUs (AMD EPYC).", "r²SCAN relaxation (28 atoms, 3×3×3 k-mesh, 5 steps): 13 s on 16 vCPUs (AMD EPYC).", "r²SCAN single point with band energies, 2 runs (28 atoms, 3×3×3 k-mesh): 11 s (bands at 30 k-points) and 18 s (bands at 49 k-points) on 16 vCPUs (AMD EPYC).", "Together these used 16 vCPU-minutes."]}}